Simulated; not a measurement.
{"series": "Scattering at the faces of Mo (bcc), with a thin quenched layer of SiC", "what_changes": "the face", "about": "These values are gathered from the members' own records, and the series may have further members that aren't given here. A pair of members is compared in the methods that have both. The methods disagree on it if two put it in opposite orders, each by more than any stated margin, and it's otherwise too close to tell if one is within that margin. Signs are counted likewise. A percentage is null where the mean size is within the margin. Agreement between methods doesn't show that they're right.", "quantities": [{"quantity": "drift_lost", "methods_and_checks": ["Plane-wave PAW DFT in the DFT code gave the probabilities with which the face reflects each Bloch state at the Fermi level of a half-infinite crystal into each other one. Boltzmann's equation then gave what that costs a current along the face, with the crystal's own band velocities and one mean free path for all states. Nothing is fitted. Structures were relaxed in r²SCAN (with rVV10 under a sheet), in cells about 1 nm wide, but for steps and ordered layers. A learned potential first relaxed any defects and roughness, and annealed or melted any cover that was laid at random, which may have ordered. All methods share those structures. Faces and their endings were chosen by their geometry, and not by their energies. drift_lost is 0 for a face that keeps every electron's velocity along it, and 1 for a diffuse one, and it passes 1 where electrons are turned back. One minus it is the specularity that gives a thick film the same resistivity under Fuchs' boundary condition on this crystal's own Fermi surface. That isn't the one that the free-electron formula would fit, nor the share that keeps its wavevector. The added resistivity times the thickness is for one such face on a film that is much thicker than the mean free path, and doesn't depend on that path. Both are means over the current's directions in the face, unless one is named. A point defect's cross-section is the rise in drift_lost over the flat bare face's, times the area for each defect. The atoms are frozen. Left out are roughness on scales beyond the cell, any conduction by surface states or by a covering layer itself, collisions while an electron lingers at the face, and a thin film's own quantised bands. This method missed its lab check. The main method differed from 14 measured rises in resistivity of thin single-crystal films, of 6 elemental metals, by a factor of 1.8 on average (all too low), with a guessed roughness or cover and the other face diffuse. In the one magnet it was over fourfold too low. It differed from 12 measured effects of covering or roughening a face by a factor of 2.0 on average, and on differences between one metal's covers did hardly better than predicting none. Nearly all of those measurements are from one laboratory. No compound has a firm check. Earlier calculations of scattering at faces missed too. For adsorbates in eight small cells, a cutoff of 570 eV, a thicker slab and a denser self-consistent mesh each moved drift_lost by at most 1.5%, four times the summed k-points by at most 3% (but one bare face's by 7%), and a deeper and finer relaxation by at most 6%. Cells 1.5 times as wide moved it by at most 3% for four rough faces and by +13% for an oxidised one, and raised four lone adsorbates' cross-sections by 0 to 23%. A smearing of 0.2 eV can itself change a face's reflections. Quantum wave packets, in tight-binding models fitted to DFT, were run on wide unrelaxed films 4 to 10 nm thick, with a lifetime of 15 fs. Their rise over the bulk's resistivity was the following multiple of this model's for the same finite film: 1.07 to 1.4 for rough Cu(111) and Cu(100), 1.4 to 1.6 for rough Rh(111), 1.6 to 2.4 for rough Mo(100), 0.8 to 0.9 for flat Cu(111), 1.2 to 1.3 for flat Rh(111), and 1.6 to 1.9 for flat Mo(100). On flat Cu(100) they gave a rise of 2 to 4%, where this model gives under 0.5%."], "members": [{"member": "Mo(110)", "r²SCAN": 0.739, "PBEsol": 0.759, "LAK": 0.734}, {"member": "Mo(100)", "note": "In this cell the flat bare face is reconstructed, with its outermost atoms 0.25 Å rms off the crystal's period. It may differ in another cell or when warm.", "r²SCAN": 0.592, "PBEsol": 0.594, "LAK": 0.6}, {"member": "Mo(211)", "r²SCAN": 0.729, "PBEsol": 0.749, "LAK": 0.727}], "agreement": {"margin": 0.02, "all methods": {"on_each_member's_sign": {"agree": 3, "disagree": 0}, "on_each_pair's_order": {"agree": 2, "disagree": 0, "too_close_to_tell": 1}}, "PBEsol against r²SCAN": {"on_each_member's_sign": {"agree": 3, "disagree": 0}, "on_each_pair's_order": {"agree": 2, "disagree": 0, "too_close_to_tell": 1}, "mean_difference": 0.014, "mean_absolute_difference_as_percent_of_the_mean_size": 2.0, "mean_absolute_difference_in_changes_between_members_as_percent_of_their_mean_size": 12.2}, "LAK against r²SCAN": {"on_each_member's_sign": {"agree": 3, "disagree": 0}, "on_each_pair's_order": {"agree": 2, "disagree": 0, "too_close_to_tell": 1}, "mean_difference": 0.000333, "mean_absolute_difference_as_percent_of_the_mean_size": 0.7, "mean_absolute_difference_in_changes_between_members_as_percent_of_their_mean_size": 8.8}}}, {"quantity": "one face's added resistivity times the film's thickness, in µΩ cm nm", "methods_and_checks": ["Plane-wave PAW DFT in the DFT code gave the probabilities with which the face reflects each Bloch state at the Fermi level of a half-infinite crystal into each other one. Boltzmann's equation then gave what that costs a current along the face, with the crystal's own band velocities and one mean free path for all states. Nothing is fitted. Structures were relaxed in r²SCAN (with rVV10 under a sheet), in cells about 1 nm wide, but for steps and ordered layers. A learned potential first relaxed any defects and roughness, and annealed or melted any cover that was laid at random, which may have ordered. All methods share those structures. Faces and their endings were chosen by their geometry, and not by their energies. drift_lost is 0 for a face that keeps every electron's velocity along it, and 1 for a diffuse one, and it passes 1 where electrons are turned back. One minus it is the specularity that gives a thick film the same resistivity under Fuchs' boundary condition on this crystal's own Fermi surface. That isn't the one that the free-electron formula would fit, nor the share that keeps its wavevector. The added resistivity times the thickness is for one such face on a film that is much thicker than the mean free path, and doesn't depend on that path. Both are means over the current's directions in the face, unless one is named. A point defect's cross-section is the rise in drift_lost over the flat bare face's, times the area for each defect. The atoms are frozen. Left out are roughness on scales beyond the cell, any conduction by surface states or by a covering layer itself, collisions while an electron lingers at the face, and a thin film's own quantised bands. This method missed its lab check. The main method differed from 14 measured rises in resistivity of thin single-crystal films, of 6 elemental metals, by a factor of 1.8 on average (all too low), with a guessed roughness or cover and the other face diffuse. In the one magnet it was over fourfold too low. It differed from 12 measured effects of covering or roughening a face by a factor of 2.0 on average, and on differences between one metal's covers did hardly better than predicting none. Nearly all of those measurements are from one laboratory. No compound has a firm check. Earlier calculations of scattering at faces missed too. For adsorbates in eight small cells, a cutoff of 570 eV, a thicker slab and a denser self-consistent mesh each moved drift_lost by at most 1.5%, four times the summed k-points by at most 3% (but one bare face's by 7%), and a deeper and finer relaxation by at most 6%. Cells 1.5 times as wide moved it by at most 3% for four rough faces and by +13% for an oxidised one, and raised four lone adsorbates' cross-sections by 0 to 23%. A smearing of 0.2 eV can itself change a face's reflections. Quantum wave packets, in tight-binding models fitted to DFT, were run on wide unrelaxed films 4 to 10 nm thick, with a lifetime of 15 fs. Their rise over the bulk's resistivity was the following multiple of this model's for the same finite film: 1.07 to 1.4 for rough Cu(111) and Cu(100), 1.4 to 1.6 for rough Rh(111), 1.6 to 2.4 for rough Mo(100), 0.8 to 0.9 for flat Cu(111), 1.2 to 1.3 for flat Rh(111), and 1.6 to 1.9 for flat Mo(100). On flat Cu(100) they gave a rise of 2 to 4%, where this model gives under 0.5%."], "members": [{"member": "Mo(110)", "r²SCAN": 7.79, "PBEsol": 7.78, "LAK": 7.99}, {"member": "Mo(100)", "note": "In this cell the flat bare face is reconstructed, with its outermost atoms 0.25 Å rms off the crystal's period. It may differ in another cell or when warm.", "r²SCAN": 7.57, "PBEsol": 7.28, "LAK": 8.07}, {"member": "Mo(211)", "r²SCAN": 8.36, "PBEsol": 8.34, "LAK": 8.62}], "agreement": {"margin": 0.3, "all methods": {"on_each_member's_sign": {"agree": 3, "disagree": 0}, "on_each_pair's_order": {"agree": 2, "disagree": 0, "too_close_to_tell": 1}}, "PBEsol against r²SCAN": {"on_each_member's_sign": {"agree": 3, "disagree": 0}, "on_each_pair's_order": {"agree": 2, "disagree": 0, "too_close_to_tell": 1}, "mean_difference": -0.107, "mean_absolute_difference_as_percent_of_the_mean_size": 1.3, "mean_absolute_difference_in_changes_between_members_as_percent_of_their_mean_size": 35.4}, "LAK against r²SCAN": {"on_each_member's_sign": {"agree": 3, "disagree": 0}, "on_each_pair's_order": {"agree": 2, "disagree": 0, "too_close_to_tell": 1}, "mean_difference": 0.32, "mean_absolute_difference_as_percent_of_the_mean_size": 4.0, "mean_absolute_difference_in_changes_between_members_as_percent_of_their_mean_size": 38.0}}}]}